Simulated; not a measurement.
{"material": "amorphous SiO₂/largely crystalline HfO₂ with an oxide layer of 75% Nb and 25% Ba", "family": "dipole layers between amorphous silica and largely crystalline hafnia", "design": {"dopant": "Nb", "codopant": "Ba", "share": 25}, "added_cations_1e14_per_cm2": {"Ba": 1.81, "Nb": 5.44}, "method": "Learned potentials made this structure. NEP89 quenched the two films, and PET-MAD relaxed them, and then, with every mass set to 25 u, melted the middle of the stack at 5000 K, held it at 3200 K for 4.5 ps, cooled it to 1400 K in 9 ps and then to 100 K, and relaxed it. r²SCAN at 500 eV (PAW, Γ point, dipole correction) then relaxed it for up to 12 steps, towards 0.12 eV/Å. Atoms tagged 0 stayed where the potentials put them, and those tagged 2 moved as one body. The undoped stacks' and crystalline oxides' values were calculated beforehand in the DFT code, with the same PAW files. A threshold shift is the vacuum step of a blank, which is the same stack with a layer of HfO₂, less this stack's.", "check_against_measurements": "This method missed its check: for six elements, differences between mean shifts were 0.32 V off, where 0.25 was allowed and predicting no change gives 0.44. That supports a large change's direction, and not its size. The other quantities are unchecked. No measured shift was compared for Ba. No measured shift was compared for Nb.", "limits": "There is no silicon channel, gate metal or fixed charge, and the layer was put at the interface by hand. The potentials have no explicit long-range electrostatics. PET-MAD's energies favour large dipoles more than r²SCAN's do, so it probably exaggerates differences between layers. The slab's free faces can set its gap. The melt's height is fixed by an assumed volume for each oxide, which the added thickness mostly repeats.", "note": "This is one small glass. Its step scatters from glass to glass by 0.6 to 1.2 V, depending on the layer, so only the mean of many is a prediction. A state's shares are as the DFT code divides it among the atoms, and another division would give other shares.", "zero_of_the_shifts": "The blank only adds HfO₂ to HfO₂, which should shift nothing, yet its vacuum step lies 0.26 ± 0.05 V from that of the stack with no layer, for an unknown cause. So the zero of these shifts is unsure by about that much, and those from the blank were mostly more negative than the measured ones.", "threshold_shift_of_all_cells_V": {"mean": -0.672, "standard_error": 0.066, "cells": 127, "mean_from_the_stack_with_no_layer": -0.406}, "r2SCAN": {"vacuum_step_hafnia_less_silica_eV": -0.771, "slab_gap_eV": 3.155, "highest_filled_state_shares": {"O": 0.95, "Si": 0.0, "Hf": 0.05, "Nb": 0.0, "Ba": 0.0}, "lowest_empty_state_shares": {"O": 0.32, "Si": 0.01, "Hf": 0.02, "Nb": 0.65, "Ba": 0.0}, "threshold_shift_V": -1.232, "largest_force_left_eV_per_angstrom": 0.116, "dopants": {"Ba": {"effective_coordination_number": 5.15, "oxygen_bond_angstrom": 2.68, "share_of_its_oxygens_on_Si": 0.42, "share_of_its_oxygens_on_Hf": 0.17}, "Nb": {"effective_coordination_number": 4.47, "oxygen_bond_angstrom": 1.909, "share_of_its_oxygens_on_Si": 0.24, "share_of_its_oxygens_on_Hf": 0.52}}, "Si_O_Si_bridges": 44, "oxygens_on_one_Si": 8, "O_O_bonds": 0}, "structure_from_the_learned_potentials": {"cell_angstrom": [10.5, 10.5, 31.0], "elements": "O O Si O Si Si Si O O O O Si O O O O O O O Si O Si O Si O Si Si O O Si O Si O O O O O Si O O Si O Si Si O O Si O O O O Si Si O O O Si O Si O O O O O O O O Si O Si Si O Hf O O Hf O Hf O O Hf O Hf O O O O O Hf Hf O O Hf O O O O Hf O O Hf O O O O O O O Hf Hf O O O O Hf O Hf O Hf Hf O O Hf Hf Hf O O Hf O O Hf O Hf O O O O Hf O Hf O O O O O O O O O Nb O O O Nb O O O Nb O O O Nb Nb O Nb O Ba Ba O", "tags": "0111000110110110100101010110110110111100010001011111101100011000100111012211111112222121122112112121121111221221212222211222112122222111221121211111111111111111111111111", "positions_angstrom": [[1.367, 3.552, 9.503], [3.554, 4.913, 10.72], [6.984, 4.717, 9.966], [8.204, 0.967, 11.204], [2.68, 0.043, 7.708], [1.785, 3.06, 8.007], [7.221, 2.867, 6.392], [4.344, 8.952, 13.557], [8.725, 8.895, 11.36], [1.906, 1.447, 7.94], [6.325, 9.723, 11.987], [3.697, 7.769, 12.642], [5.672, 4.278, 9.095], [8.599, 5.071, 18.366], [4.584, 6.419, 12.804], [3.459, 10.0, 9.054], [3.163, 2.358, 14.358], [0.466, 3.497, 7.082], [2.461, 7.602, 9.034], [9.732, 2.485, 14.152], [6.526, 1.433, 5.991], [0.459, 5.228, 14.937], [8.234, 2.994, 7.744], [7.594, 10.004, 11.011], [9.153, 5.465, 7.014], [4.744, 5.099, 11.845], [8.037, 2.461, 11.792], [6.089, 9.77, 7.225], [9.392, 2.834, 12.6], [5.28, 10.257, 13.135], [8.081, 5.749, 9.333], [10.344, 8.827, 11.232], [1.242, 4.943, 11.756], [5.876, 3.805, 6.605], [0.163, 1.18, 14.19], [0.148, 7.246, 11.316], [6.217, 5.42, 11.231], [2.179, 3.995, 10.862], [10.291, 7.312, 8.327], [7.688, 7.738, 7.802], [4.943, 3.433, 7.916], [5.707, 2.816, 15.344], [8.811, 6.591, 8.135], [9.366, 3.856, 6.862], [3.839, 0.305, 6.56], [3.783, 8.383, 11.164], [5.399, 0.698, 6.957], [2.558, 2.649, 11.695], [10.417, 6.093, 13.612], [1.989, 5.428, 15.166], [2.184, 7.302, 12.926], [0.948, 6.38, 12.403], [6.982, 3.116, 14.392], [5.242, 8.067, 9.015], [7.793, 3.461, 10.564], [0.013, 3.681, 14.823], [3.756, 8.474, 9.586], [8.5, 3.417, 5.472], [6.584, 8.789, 8.392], [4.409, 0.982, 12.541], [1.958, 2.367, 16.734], [1.533, 9.385, 7.412], [3.312, 3.668, 7.705], [7.314, 9.8, 9.441], [8.888, 9.752, 14.407], [0.505, 9.265, 9.804], [5.182, 1.82, 8.147], [10.436, 10.096, 14.038], [7.42, 4.617, 14.324], [3.693, 2.416, 12.847], [1.046, 8.33, 8.59], [0.39, 9.619, 12.545], [8.42, 9.645, 23.993], [4.922, 0.58, 25.52], [8.427, 9.384, 21.906], [1.494, 0.265, 20.072], [1.358, 9.472, 21.753], [4.848, 5.43, 20.308], [8.391, 6.871, 21.54], [5.028, 9.324, 21.839], [10.216, 2.797, 21.38], [10.167, 5.513, 23.712], [1.415, 4.394, 23.997], [3.17, 0.257, 23.709], [3.168, 5.504, 23.702], [0.596, 2.216, 19.316], [10.17, 0.262, 23.701], [7.28, 9.109, 19.583], [1.417, 5.566, 20.381], [6.67, 6.98, 25.094], [1.418, 0.579, 25.522], [5.811, 6.428, 17.057], [4.672, 0.285, 18.967], [1.415, 3.021, 25.471], [1.164, 4.941, 18.241], [3.123, 1.68, 19.47], [4.914, 3.022, 25.475], [8.229, 5.258, 20.361], [3.167, 2.978, 23.515], [6.972, 8.736, 16.09], [6.639, 2.494, 21.318], [8.417, 5.833, 25.528], [3.213, 6.691, 19.813], [1.504, 4.163, 21.906], [4.742, 4.217, 21.891], [1.437, 1.604, 21.616], [10.168, 8.236, 23.514], [6.668, 8.234, 23.511], [6.714, 8.177, 21.393], [10.169, 6.983, 25.1], [4.919, 5.831, 25.516], [4.97, 6.866, 21.657], [10.17, 2.986, 23.514], [6.517, 6.677, 19.674], [3.17, 6.978, 25.09], [3.169, 8.23, 23.506], [10.17, 1.729, 25.095], [6.67, 0.261, 23.704], [6.67, 1.727, 25.099], [3.217, 2.732, 21.451], [10.152, 9.804, 19.738], [8.42, 0.579, 25.521], [1.419, 9.644, 23.993], [3.169, 1.727, 25.099], [10.108, 8.257, 21.336], [4.848, 1.678, 21.642], [8.418, 8.274, 25.467], [3.283, 8.152, 21.379], [4.918, 8.272, 25.464], [8.421, 3.021, 25.469], [4.918, 4.39, 23.996], [6.67, 5.509, 23.705], [8.419, 4.396, 23.999], [3.07, 4.17, 19.908], [8.313, 3.898, 21.917], [10.285, 6.867, 19.732], [1.421, 8.273, 25.466], [4.92, 9.644, 23.993], [3.223, 9.65, 19.966], [8.239, 0.262, 19.17], [1.421, 5.832, 25.523], [3.834, 3.883, 17.374], [6.664, 2.982, 23.518], [1.423, 7.036, 21.684], [9.271, 10.395, 17.205], [4.643, 3.753, 12.727], [1.693, 10.427, 17.946], [6.507, 4.083, 20.07], [8.29, 2.132, 14.95], [1.957, 3.169, 18.348], [5.061, 8.923, 18.131], [8.617, 1.655, 20.689], [10.119, 4.47, 20.363], [9.818, 6.324, 17.842], [4.34, 1.013, 17.109], [0.863, 7.758, 17.499], [0.844, 9.418, 15.211], [6.547, 7.786, 17.924], [8.57, 7.674, 17.68], [9.922, 5.894, 15.999], [6.11, 0.188, 14.456], [3.958, 2.522, 16.13], [7.51, 10.445, 15.764], [6.359, 1.098, 19.74], [0.444, 9.499, 17.088], [6.843, 2.452, 12.881], [7.777, 6.933, 14.137], [3.22, 6.621, 16.896], [7.037, 0.635, 17.394]]}, "structure_after_r2SCAN": {"cell_angstrom": [10.5, 10.5, 31.0], "elements": "O O Si O Si Si Si O O O O Si O O O O O O O Si O Si O Si O Si Si O O Si O Si O O O O O Si O O Si O Si Si O O Si O O O O Si Si O O O Si O Si O O O O O O O O Si O Si Si O Hf O O Hf O Hf O O Hf O Hf O O O O O Hf Hf O O Hf O O O O Hf O O Hf O O O O O O O Hf Hf O O O O Hf O Hf O Hf Hf O O Hf Hf Hf O O Hf O O Hf O Hf O O O O Hf O Hf O O O O O O O O O Nb O O O Nb O O O Nb O O O Nb Nb O Nb O Ba Ba O", "tags": "0111000110110110100101010110110110111100010001011111101100011000100111012211111112222121122112112121121111221221212222211222112122222111221121211111111111111111111111111", "positions_angstrom": [[1.367, 3.552, 9.503], [3.564, 4.852, 10.74], [6.98, 4.718, 9.972], [8.22, 0.95, 11.193], [2.68, 0.043, 7.708], [1.785, 3.06, 8.007], [7.221, 2.867, 6.392], [4.373, 8.941, 13.56], [8.73, 8.875, 11.334], [1.906, 1.447, 7.94], [6.333, 9.72, 11.974], [3.715, 7.766, 12.64], [5.672, 4.278, 9.095], [8.607, 4.886, 18.375], [4.564, 6.396, 12.801], [3.459, 10.0, 9.054], [3.252, 2.275, 14.443], [0.466, 3.497, 7.082], [2.461, 7.602, 9.034], [9.798, 2.466, 14.04], [6.526, 1.433, 5.991], [0.53, 5.169, 14.893], [8.234, 2.994, 7.744], [7.602, 9.988, 11.011], [9.153, 5.465, 7.014], [4.744, 5.063, 11.874], [8.041, 2.45, 11.755], [6.089, 9.77, 7.225], [9.414, 2.849, 12.512], [5.33, 10.244, 13.159], [8.081, 5.749, 9.333], [10.338, 8.79, 11.214], [1.247, 4.933, 11.774], [5.876, 3.805, 6.605], [0.206, 1.151, 14.067], [0.152, 7.212, 11.286], [6.208, 5.381, 11.242], [2.178, 3.959, 10.896], [10.291, 7.312, 8.327], [7.688, 7.738, 7.802], [4.943, 3.433, 7.916], [5.802, 2.727, 15.389], [8.811, 6.591, 8.135], [9.366, 3.856, 6.862], [3.839, 0.305, 6.56], [3.799, 8.379, 11.16], [5.399, 0.698, 6.957], [2.55, 2.629, 11.767], [10.459, 6.122, 13.647], [2.054, 5.394, 15.136], [2.19, 7.316, 12.9], [0.954, 6.382, 12.401], [7.029, 3.082, 14.385], [5.242, 8.067, 9.015], [7.779, 3.436, 10.521], [0.161, 3.621, 14.672], [3.756, 8.474, 9.586], [8.5, 3.417, 5.472], [6.584, 8.789, 8.392], [4.444, 0.964, 12.562], [2.016, 2.167, 16.768], [1.533, 9.385, 7.412], [3.312, 3.668, 7.705], [7.314, 9.8, 9.441], [8.979, 9.717, 14.477], [0.505, 9.265, 9.804], [5.182, 1.82, 8.147], [10.503, 10.064, 14.005], [7.423, 4.59, 14.325], [3.711, 2.384, 12.908], [1.046, 8.33, 8.59], [0.406, 9.564, 12.517], [8.381, 9.428, 23.994], [4.883, 0.363, 25.522], [8.373, 9.189, 21.924], [1.424, 0.083, 20.119], [1.313, 9.278, 21.793], [4.812, 5.254, 20.338], [8.36, 6.688, 21.497], [5.022, 9.145, 21.8], [10.179, 2.66, 21.389], [10.128, 5.295, 23.713], [1.376, 4.176, 23.998], [3.131, 0.04, 23.71], [3.129, 5.287, 23.704], [0.502, 2.093, 19.311], [10.131, 0.045, 23.702], [7.427, 8.922, 19.548], [1.375, 5.406, 20.375], [6.63, 6.763, 25.095], [1.378, 0.362, 25.523], [5.822, 6.507, 16.887], [4.617, 0.225, 19.245], [1.376, 2.804, 25.473], [1.14, 4.789, 18.247], [2.982, 1.554, 19.487], [4.875, 2.805, 25.477], [8.161, 5.079, 20.336], [3.128, 2.761, 23.516], [6.948, 8.942, 16.334], [6.62, 2.31, 21.287], [8.378, 5.615, 25.529], [3.187, 6.531, 19.827], [1.474, 3.984, 21.897], [4.736, 3.958, 21.887], [1.375, 1.439, 21.633], [10.129, 8.018, 23.516], [6.629, 8.016, 23.512], [6.704, 8.019, 21.373], [10.13, 6.765, 25.101], [4.88, 5.614, 25.518], [4.941, 6.661, 21.686], [10.131, 2.769, 23.515], [6.452, 6.508, 19.643], [3.131, 6.76, 25.091], [3.13, 8.013, 23.508], [10.131, 1.512, 25.096], [6.631, 0.044, 23.705], [6.631, 1.51, 25.1], [3.143, 2.572, 21.442], [10.119, 9.668, 19.84], [8.381, 0.362, 25.522], [1.38, 9.427, 23.994], [3.13, 1.51, 25.101], [10.067, 8.09, 21.339], [4.768, 1.425, 21.345], [8.379, 8.057, 25.468], [3.237, 7.956, 21.394], [4.879, 8.055, 25.466], [8.382, 2.804, 25.47], [4.879, 4.172, 23.998], [6.631, 5.291, 23.706], [8.38, 4.179, 24.0], [3.032, 4.015, 19.916], [8.25, 3.722, 21.902], [10.309, 6.775, 19.675], [1.382, 8.055, 25.467], [4.881, 9.426, 23.994], [3.149, 9.507, 20.073], [8.311, 0.15, 19.158], [1.382, 5.614, 25.524], [3.844, 3.769, 17.4], [6.625, 2.765, 23.519], [1.383, 6.847, 21.693], [9.354, 10.149, 17.234], [4.646, 3.732, 12.781], [1.714, 10.227, 18.006], [6.457, 3.891, 20.044], [8.383, 2.128, 14.88], [1.91, 2.981, 18.356], [5.078, 8.88, 18.359], [8.612, 1.509, 20.722], [10.074, 4.367, 20.41], [9.82, 6.145, 17.841], [4.49, 0.959, 17.315], [0.826, 7.602, 17.353], [1.008, 9.437, 15.127], [6.524, 7.746, 17.967], [8.51, 7.416, 17.528], [9.955, 5.648, 16.014], [6.2, 0.156, 14.459], [4.086, 2.386, 16.216], [7.633, 10.541, 15.808], [6.457, 0.884, 19.727], [0.54, 9.369, 16.982], [6.868, 2.444, 12.866], [7.837, 6.889, 14.64], [3.222, 6.45, 16.958], [7.398, 0.958, 17.355]]}, "run_times": ["melt and quench of 2 cells with the learned potential PET-MAD, 64 runs (169 atoms): 2,236 to 5,344 s each on 4 vCPUs (AMD EPYC, Intel Xeon).", "r²SCAN relaxation, 127 runs (169 atoms): 127 to 1,087 s each on 16 vCPUs (AMD EPYC, Intel Xeon).", "HSE06 single point, 4 runs (169 atoms): 777 to 958 s each on 16 vCPUs (Intel Xeon)."]}